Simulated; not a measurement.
{"material": "amorphous Nb₀.₉Si₀.₁O₂.₄₅ on monolayer MoS₂", "family": "amorphous insulators on monolayer channels", "design": {"channel": "MoS2", "host": "Nb", "guest": "Si", "share": 0.1, "nitrogen": 0}, "what": "one periodic stack of amorphous Nb₀.₉Si₀.₁O₂.₄₅ and monolayer MoS₂, with two interfaces", "formula": "Mo12Nb28H8O80S24Si3", "method": "A stack is periodic, with one perfect trigonal prismatic sheet of 12 formula units between the two faces of a film of the insulator. The film was melted and quenched alone by the learned potential PET-MAD, with every mass set to 25 u, and four hydrogens on each face, which extra anions balance (two H₂O in an oxide). Restraints kept it within 21 Å, the anions apart, and each hydrogen on an anion near its face. That potential, with D3's dispersion, laid the sheet on the film and set the stack's height. Then r²SCAN+rVV10 relaxed its atoms for up to about eight steps at Γ, and r²SCAN at one other k-point lined up the sheet and the film's middle by the potentials at their atoms. The insulator's edges are medians over 6 cells of the glass alone, which PET-MAD quenched and r²SCAN relaxed. They are from PBE0 with 1/ε∞ of exact exchange, in one snapshot of PET-MAD's zero-point and 300 K vibrations. The sheet is cut from the 2H crystal, as r²SCAN+rVV10 relaxes that. Its edges are the free sheet's in HSE06, each moved as spin–orbit coupling moves r²SCAN's. The code is our DFT code, but for the crystal, the spin–orbit shifts and the glass's ε∞, which are VASP's.", "check_against_measurements": {"summary": "This method failed its check, against 20 barriers for holes by photoemission on MoS₂ and WS₂ of one or more layers. A change of insulator was 1.31 eV off (root mean square), where 0.5 was allowed and predicting no change gives 1.28. The values were 1.0 eV off, and the worst, one each of TiO₂ and ZnO, 2.5 eV. Three changes of channel on silica were 0.95 eV off, against 0.57. Six conduction edges by internal photoemission were from 0.4 eV too low to 1.4 eV too high. These figures are from before hydrogen was tethered to the anions in the melt. The channel's gap, which the barrier for electrons subtracts, is unchecked, as are the density, the permittivity and the bonds.", "properties": {}}, "caveats": ["The barriers rest on the dipoles of the film's faces, which the potential and the assumed amount of hydrogen set, and the standard errors leave that out. The potential feels no long-range field, and nothing keeps a film unpolarised. So a stack's barriers are for the film's middle, between faces whose own can differ by 2 eV. An insulator that is grown on a sheet may meet it quite differently, and its screening of the sheet's gap isn't included.", "A stack has a gap if r²SCAN gives it over 0.3 eV at its one k-point. The others are averaged in, and the mean is unsound if they are the majority.", "By our own rule, a cell is partly crystallised if its cations' strongest Bragg peak is over half a perfect crystal's. Glassy ones have 0.15 to 0.4 of it, and some lie between.", "The hybrid's gaps of these glasses can miss those of real films by about 2 eV either way. Silica's is 9.9 eV against a measured 8.9 (Afanas'ev and Stesmans, 2000).", "The quick quench leaves defects in some films, such as molecules of water, or silicon with under four anions."], "this_stack": {"electron_barrier_ev": 0.482, "hole_barrier_ev": 2.649, "r2scan_gap_at_one_k_point_ev": 1.65}, "mean_of_all_stacks": {"electron_barrier_ev": 0.365, "hole_barrier_ev": 2.767, "percent_with_a_gap": 100.0}, "partly_crystallised": false, "strongest_bragg_peak_of_the_cations": 0.328, "closest_pair_across_without_hydrogen": {"atoms": "S–O", "angstrom": 2.95}, "hydrogens_on_no_anion": 0, "oxygens_with_two_or_more_hydrogens": 1, "silicons_with_under_four_anions": 0, "quench_ps": 14.1, "structure_from_learned_potential": {"lattice_angstrom": [[11.0, 0.0, 0.0], [-5.5, 9.526, 0.0], [0.0, 0.0, 24.962]], "sites_fractional": [["Mo", 0.1784, 0.6805, 0.068], ["S", 0.8464, 0.348, 0.0048], ["S", 0.8448, 0.35, 0.1286], ["Mo", 0.3458, 0.0133, 0.0678], ["S", 0.0142, 0.6807, 0.0046], ["S", 0.0118, 0.6819, 0.1293], ["Mo", 0.1801, 0.1805, 0.0678], ["S", 0.8465, 0.8478, 0.0042], ["S", 0.8497, 0.8501, 0.128], ["Mo", 0.346, 0.5147, 0.0689], ["S", 0.0147, 0.1825, 0.0049], ["S", 0.0126, 0.1804, 0.1293], ["Mo", 0.512, 0.8479, 0.0683], ["S", 0.1805, 0.5146, 0.0058], ["S", 0.1777, 0.5143, 0.1307], ["Mo", 0.5138, 0.3481, 0.0686], ["S", 0.1813, 0.0154, 0.0049], ["S", 0.1784, 0.0126, 0.1297], ["Mo", 0.6803, 0.6819, 0.0674], ["S", 0.348, 0.3495, 0.0075], ["S", 0.3461, 0.3471, 0.1309], ["Mo", 0.8471, 0.015, 0.0665], ["S", 0.5116, 0.6816, 0.0063], ["S", 0.5143, 0.6822, 0.1304], ["Mo", 0.6793, 0.1813, 0.0672], ["S", 0.3449, 0.8462, 0.006], ["S", 0.3451, 0.8473, 0.1305], ["Mo", 0.8468, 0.5159, 0.0667], ["S", 0.5122, 0.1816, 0.0056], ["S", 0.5132, 0.1803, 0.1303], ["Mo", 0.014, 0.8474, 0.0663], ["S", 0.6783, 0.514, 0.0052], ["S", 0.6816, 0.5167, 0.1299], ["Mo", 0.0127, 0.3481, 0.0674], ["S", 0.6783, 0.0141, 0.0051], ["S", 0.6813, 0.0157, 0.1296], ["Nb", 0.643, 0.4394, 0.5575], ["Nb", 0.6436, 0.1481, 0.4932], ["O", 0.9639, 0.7753, 0.2733], ["Nb", 0.0561, 0.5887, 0.6145], ["O", 0.0021, 0.846, 0.49], ["O", 0.1889, 0.3863, 0.7403], ["O", 0.4928, 0.3962, 0.5128], ["O", 0.6424, 0.2747, 0.5545], ["O", 0.277, 0.8696, 0.7925], ["O", 0.4372, 0.2315, 0.3026], ["O", 0.3925, 0.5213, 0.9038], ["Nb", 0.9294, 0.7714, 0.6702], ["O", 0.7781, 0.4802, 0.3663], ["O", 0.9129, 0.3901, 0.6288], ["Nb", 0.249, 0.3396, 0.6835], ["O", 0.4824, 0.0409, 0.3608], ["O", 0.7226, 0.0551, 0.4528], ["O", 0.1581, 0.3943, 0.8518], ["O", 0.6124, 0.8162, 0.3382], ["O", 0.0883, 0.4733, 0.5575], ["Nb", 0.3929, 0.7044, 0.6561], ["Nb", 0.9107, 0.1117, 0.4794], ["O", 0.0362, 0.8167, 0.7429], ["O", 0.9345, 0.0116, 0.5336], ["O", 0.3701, 0.1298, 0.8483], ["O", 0.7615, 0.6183, 0.7189], ["Nb", 0.7796, 0.2463, 0.2822], ["O", 0.8456, 0.0029, 0.8061], ["O", 0.6529, 0.0553, 0.2792], ["O", 0.5534, 0.714, 0.7056], ["O", 0.4601, 0.7523, 0.2567], ["O", 0.3522, 0.7627, 0.3665], ["Nb", 0.9703, 0.9362, 0.7852], ["O", 0.2606, 0.6628, 0.4804], ["Si", 0.957, 0.685, 0.503], ["Nb", 0.3353, 0.0496, 0.329], ["O", 0.4939, 0.9653, 0.518], ["O", 0.1608, 0.8683, 0.3651], ["O", 0.4816, 0.1738, 0.4671], ["O", 0.0708, 0.6988, 0.5473], ["O", 0.6343, 0.0668, 0.8137], ["O", 0.1734, 0.5873, 0.6725], ["O", 0.972, 0.3072, 0.4502], ["Nb", 0.1587, 0.4451, 0.4819], ["O", 0.3694, 0.8086, 0.7109], ["O", 0.9974, 0.0613, 0.4253], ["O", 0.7013, 0.0057, 0.7218], ["O", 0.6959, 0.3529, 0.2761], ["O", 0.0818, 0.582, 0.7718], ["O", 0.5567, 0.851, 0.6229], ["Nb", 0.5858, 0.4175, 0.3287], ["Si", 0.2899, 0.3781, 0.8701], ["Nb", 0.9045, 0.426, 0.4054], ["O", 0.9228, 0.8204, 0.3891], ["Nb", 0.9171, 0.6949, 0.3381], ["O", 0.7163, 0.6287, 0.3202], ["Nb", 0.595, 0.5695, 0.6881], ["O", 0.9189, 0.4135, 0.858], ["O", 0.3766, 0.5218, 0.6459], ["O", 0.2948, 0.7295, 0.5909], ["O", 0.837, 0.0765, 0.6252], ["Nb", 0.957, 0.2706, 0.5921], ["O", 0.0718, 0.2643, 0.527], ["O", 0.3826, 0.3682, 0.8217], ["Nb", 0.3495, 0.2185, 0.7738], ["O", 0.0862, 0.2778, 0.6415], ["Nb", 0.1957, 0.7108, 0.407], ["O", 0.8878, 0.2408, 0.7706], ["O", 0.2315, 0.866, 0.4571], ["O", 0.3453, 0.9202, 0.2779], ["O", 0.2272, 0.2344, 0.9055], ["Nb", 0.0979, 0.9568, 0.4256], ["O", 0.4442, 0.9403, 0.8903], ["O", 0.8845, 0.9112, 0.7128], ["O", 0.1633, 0.0274, 0.2765], ["O", 0.4787, 0.4917, 0.2917], ["O", 0.8887, 0.6053, 0.6264], ["O", 0.8625, 0.2875, 0.3485], ["Nb", 0.3815, 0.2641, 0.4559], ["O", 0.0209, 0.9196, 0.6203], ["Nb", 0.7295, 0.9156, 0.6623], ["O", 0.1433, 0.0845, 0.7985], ["O", 0.9206, 0.8081, 0.8429], ["O", 0.7469, 0.7525, 0.6375], ["O", 0.931, 0.2913, 0.2362], ["O", 0.2857, 0.3955, 0.461], ["O", 0.749, 0.3205, 0.449], ["Nb", 0.439, 0.02, 0.8229], ["Nb", 0.0213, 0.4038, 0.8086], ["Nb", 0.3029, 0.8407, 0.5294], ["O", 0.4693, 0.1532, 0.7582], ["O", 0.4998, 0.3795, 0.3949], ["Nb", 0.1779, 0.7452, 0.7329], ["O", 0.1154, 0.7687, 0.6615], ["O", 0.7312, 0.7705, 0.2327], ["O", 0.2681, 0.1209, 0.3919], ["O", 0.0331, 0.6077, 0.3528], ["O", 0.2433, 0.1725, 0.7082], ["O", 0.4568, 0.4054, 0.7232], ["O", 0.7961, 0.5924, 0.522], ["Nb", 0.1277, 0.0417, 0.563], ["Nb", 0.5859, 0.6921, 0.2834], ["Nb", 0.4856, 0.8904, 0.3114], ["O", 0.587, 0.4634, 0.6237], ["O", 0.8056, 0.1833, 0.5375], ["O", 0.2083, 0.1103, 0.4863], ["O", 0.9792, 0.6064, 0.4516], ["O", 0.2573, 0.9648, 0.5597], ["Si", 0.7635, 0.0792, 0.7791], ["O", 0.1252, 0.5063, 0.409], ["O", 0.2414, 0.1962, 0.5959], ["H", 0.1441, 0.0994, 0.265], ["H", 0.8206, 0.7729, 0.2405], ["H", 0.991, 0.36, 0.2102], ["H", 0.0795, 0.9295, 0.2708], ["H", 0.893, 0.8209, 0.8781], ["H", 0.4904, 0.5518, 0.9001], ["H", 0.2673, 0.1772, 0.8941], ["H", 0.5243, 0.9417, 0.9063]]}, "structure_after_r2scan": {"lattice_angstrom": [[11.0, 0.0, 0.0], [-5.5, 9.526, 0.0], [0.0, 0.0, 24.962]], "sites_fractional": [["Mo", 0.2268, 0.7153, 0.0738], ["S", 0.8936, 0.3822, 0.0105], ["S", 0.8925, 0.3855, 0.1347], ["Mo", 0.3942, 0.0488, 0.0739], ["S", 0.0617, 0.716, 0.0102], ["S", 0.0597, 0.7158, 0.1356], ["Mo", 0.2275, 0.2157, 0.0733], ["S", 0.8937, 0.8826, 0.0104], ["S", 0.8954, 0.8825, 0.1351], ["Mo", 0.3929, 0.548, 0.0737], ["S", 0.0601, 0.2161, 0.0112], ["S", 0.0612, 0.215, 0.1358], ["Mo", 0.5602, 0.8821, 0.0738], ["S", 0.2265, 0.5484, 0.0112], ["S", 0.2265, 0.5486, 0.1366], ["Mo", 0.5608, 0.3824, 0.0741], ["S", 0.2288, 0.0497, 0.0107], ["S", 0.2269, 0.0485, 0.1358], ["Mo", 0.7271, 0.7157, 0.0732], ["S", 0.3948, 0.3825, 0.0116], ["S", 0.3935, 0.3817, 0.1366], ["Mo", 0.8938, 0.0491, 0.0734], ["S", 0.5593, 0.715, 0.011], ["S", 0.5598, 0.7144, 0.1354], ["Mo", 0.7268, 0.2155, 0.0734], ["S", 0.3938, 0.8819, 0.0116], ["S", 0.3937, 0.8821, 0.1366], ["Mo", 0.8935, 0.5503, 0.0725], ["S", 0.5601, 0.2156, 0.0111], ["S", 0.561, 0.2155, 0.1366], ["Mo", 0.0612, 0.8824, 0.0727], ["S", 0.7257, 0.5487, 0.0105], ["S", 0.7281, 0.5504, 0.1361], ["Mo", 0.06, 0.3823, 0.0736], ["S", 0.7267, 0.0487, 0.011], ["S", 0.7273, 0.0491, 0.1363], ["Nb", 0.6423, 0.4406, 0.5589], ["Nb", 0.6328, 0.1412, 0.4918], ["O", 0.9598, 0.7664, 0.2726], ["Nb", 0.0358, 0.5727, 0.6104], ["O", 0.9976, 0.8454, 0.4891], ["O", 0.1661, 0.3878, 0.7445], ["O", 0.4904, 0.3896, 0.512], ["O", 0.6393, 0.2756, 0.5519], ["O", 0.2459, 0.8592, 0.7863], ["O", 0.4368, 0.2251, 0.302], ["O", 0.3688, 0.5217, 0.8999], ["Nb", 0.9005, 0.7497, 0.6651], ["O", 0.7739, 0.4766, 0.3647], ["O", 0.8945, 0.3753, 0.6221], ["Nb", 0.2253, 0.338, 0.6881], ["O", 0.4751, 0.032, 0.3622], ["O", 0.709, 0.0504, 0.4485], ["O", 0.128, 0.3697, 0.8545], ["O", 0.603, 0.8078, 0.3394], ["O", 0.0798, 0.4621, 0.5554], ["Nb", 0.3753, 0.6967, 0.6537], ["Nb", 0.8961, 0.1021, 0.4752], ["O", 0.008, 0.7972, 0.7371], ["O", 0.9147, 0.9984, 0.5284], ["O", 0.3464, 0.1107, 0.8471], ["O", 0.7376, 0.5979, 0.7139], ["Nb", 0.7757, 0.2397, 0.2803], ["O", 0.8214, 0.9889, 0.8003], ["O", 0.6464, 0.049, 0.2804], ["O", 0.5354, 0.7066, 0.7028], ["O", 0.4574, 0.7485, 0.2569], ["O", 0.3434, 0.7547, 0.3668], ["Nb", 0.9401, 0.914, 0.7821], ["O", 0.248, 0.6573, 0.4795], ["Si", 0.9439, 0.6806, 0.4996], ["Nb", 0.3314, 0.044, 0.3284], ["O", 0.482, 0.9587, 0.5174], ["O", 0.1512, 0.8614, 0.3634], ["O", 0.4747, 0.1692, 0.466], ["O", 0.0531, 0.6844, 0.5441], ["O", 0.6057, 0.0467, 0.8084], ["O", 0.1507, 0.5722, 0.6696], ["O", 0.9629, 0.3007, 0.4499], ["Nb", 0.1497, 0.4377, 0.4814], ["O", 0.346, 0.797, 0.7076], ["O", 0.9946, 0.0619, 0.4228], ["O", 0.6872, 0.0019, 0.7158], ["O", 0.6963, 0.3502, 0.2752], ["O", 0.061, 0.5711, 0.7701], ["O", 0.5382, 0.8414, 0.6193], ["Nb", 0.5832, 0.4147, 0.3274], ["Si", 0.2691, 0.369, 0.872], ["Nb", 0.8973, 0.4204, 0.4041], ["O", 0.9179, 0.8177, 0.3894], ["Nb", 0.9144, 0.6914, 0.3379], ["O", 0.7119, 0.627, 0.3213], ["Nb", 0.5683, 0.554, 0.6857], ["O", 0.9026, 0.415, 0.8565], ["O", 0.3556, 0.5116, 0.6454], ["O", 0.2764, 0.7187, 0.5893], ["O", 0.8284, 0.0606, 0.6204], ["Nb", 0.9463, 0.2557, 0.5887], ["O", 0.0593, 0.2505, 0.5252], ["O", 0.3527, 0.3502, 0.8217], ["Nb", 0.3194, 0.1993, 0.775], ["O", 0.0664, 0.2716, 0.6437], ["Nb", 0.1865, 0.7057, 0.4056], ["O", 0.864, 0.2316, 0.7717], ["O", 0.224, 0.8633, 0.4553], ["O", 0.3397, 0.9122, 0.279], ["O", 0.2262, 0.236, 0.9116], ["Nb", 0.0928, 0.9545, 0.4239], ["O", 0.4013, 0.9008, 0.8824], ["O", 0.8573, 0.8899, 0.7086], ["O", 0.157, 0.0248, 0.2769], ["O", 0.4787, 0.4872, 0.2882], ["O", 0.8579, 0.5821, 0.6192], ["O", 0.8545, 0.2834, 0.3474], ["Nb", 0.3765, 0.2617, 0.4558], ["O", 0.9929, 0.898, 0.6151], ["Nb", 0.7112, 0.903, 0.6584], ["O", 0.1147, 0.0555, 0.7983], ["O", 0.8725, 0.7839, 0.8384], ["O", 0.7198, 0.733, 0.6327], ["O", 0.9273, 0.2697, 0.237], ["O", 0.279, 0.3916, 0.4611], ["O", 0.7441, 0.3167, 0.4484], ["Nb", 0.4113, 0.0001, 0.8192], ["Nb", 0.0018, 0.3933, 0.8091], ["Nb", 0.2908, 0.8331, 0.5279], ["O", 0.4405, 0.1391, 0.7556], ["O", 0.4936, 0.3752, 0.393], ["Nb", 0.1508, 0.7284, 0.7288], ["O", 0.0856, 0.7477, 0.6561], ["O", 0.7358, 0.7799, 0.2358], ["O", 0.2643, 0.1156, 0.391], ["O", 0.0288, 0.6008, 0.35], ["O", 0.2111, 0.166, 0.7103], ["O", 0.4306, 0.396, 0.7236], ["O", 0.7819, 0.5914, 0.5166], ["Nb", 0.107, 0.026, 0.5602], ["Nb", 0.5833, 0.6887, 0.2824], ["Nb", 0.4831, 0.8852, 0.3127], ["O", 0.5606, 0.4453, 0.6226], ["O", 0.7915, 0.1698, 0.5352], ["O", 0.2023, 0.1078, 0.4855], ["O", 0.9694, 0.6081, 0.4469], ["O", 0.2397, 0.9519, 0.5591], ["Si", 0.7409, 0.0677, 0.7751], ["O", 0.1147, 0.4989, 0.409], ["O", 0.2119, 0.1765, 0.5959], ["H", 0.1732, 0.0827, 0.2456], ["H", 0.8223, 0.7751, 0.2418], ["H", 0.0006, 0.3458, 0.2168], ["H", 0.08, 0.9254, 0.2693], ["H", 0.9204, 0.7677, 0.8676], ["H", 0.467, 0.5505, 0.9014], ["H", 0.2601, 0.1745, 0.8994], ["H", 0.4595, 0.871, 0.9003]]}, "definitions": "The barrier for holes is the channel's valence edge less the insulator's, and that for electrons is the insulator's conduction edge less the channel's. By our own rule, the glass's valence edge passes over one filled level for every 20 anions, which in oxides usually puts it 0.2 to 0.7 eV under the highest, and with nitrogen can put it further. Its conduction edge passes over up to as many empty levels that are spread over fewer than ten atoms.", "run_times": ["r²SCAN and HSE06 on the channel in our DFT code, 2 runs (3 to 12 atoms): 8 to 30 s each on 16 vCPUs (AMD EPYC, Intel Xeon).", "melt, quench and vibrations of the glass with PET-MAD, 6 runs (100 atoms): 766 to 1,734 s each on 4 vCPUs (AMD EPYC, Intel Xeon).", "r²SCAN relaxation of the glass in our DFT code, 6 runs (100 atoms): 225 to 1,044 s each on 16 vCPUs (AMD EPYC, Intel Xeon).", "levels of the glass in our DFT code, once with HSE06 and twice with dielectric-dependent PBE0, 6 runs (100 atoms): 267 to 774 s each on 16 vCPUs (AMD EPYC, Intel Xeon).", "melt and quench of the film with PET-MAD, 16 runs (119 atoms): 1,344 to 2,400 s each on 4 vCPUs (AMD EPYC).", "relaxation of the sheet on the film with PET-MAD and D3, 16 runs (155 atoms): 226 to 376 s each on 4 vCPUs (AMD EPYC, Intel Xeon).", "r²SCAN+rVV10 relaxation of the stack in our DFT code, 16 runs (155 atoms): 56 to 129 s each on 16 vCPUs (AMD EPYC, Intel Xeon)."]}